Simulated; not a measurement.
{"material": "amorphous Fe₆₃Co₁₉B₁₈", "nominal_atomic_percent": {"B": 18.0, "Co": 19.0, "Fe": 63.0}, "how_its_cells_were_made": "The learned potential PET-OMat-S 1.0 cooled 4 melts of about 100 atoms (starting temperature 2600 to 2800 K) at 72 to 77 K/ps, with its pressure corrected to DFT's, to 45% of their starting temperature, and then to 300 K in a few ps. VASP, in r²SCAN at one k-point, with collinear spin from a ferromagnetic start, then relaxed each glass's atoms and volume at 0 K. So fast a quench leaves more disorder than a real glass has, and the composition may really crystallise or unmix.", "cell": "Number 4 of 4. One cell's values scatter about the glass's.", "atoms_in_the_cell": {"B": 18, "Co": 20, "Fe": 64}, "structure": {"method": "A learned potential's quench, relaxed in r²SCAN by VASP.", "cubic_cell_side_angstrom": 10.24, "positions_angstrom": {"B": [[1.17, 5.18, 5.41], [4.17, 7.57, 0.66], [1.58, 1.68, 2.99], [4.3, 0.86, 9.93], [8.38, 3.14, 1.08], [8.6, 9.72, 5.14], [2.37, 1.54, 7.61], [1.56, 5.06, 1.21], [7.88, 6.85, 4.48], [8.75, 9.12, 10.09], [4.15, 3.1, 5.91], [8.66, 2.55, 7.14], [0.83, 8.72, 3.22], [4.41, 6.07, 4.28], [4.7, 2.22, 2.63], [5.41, 9.27, 5.26], [0.88, 2.16, 4.56], [2.01, 3.21, 8.23]], "Co": [[9.43, 8.05, 4.17], [9.4, 1.31, 5.64], [3.81, 6.7, 6.32], [1.14, 0.04, 1.68], [7.11, 8.88, 1.21], [0.36, 2.05, 7.74], [9.68, 8.36, 8.27], [7.23, 8.46, 8.72], [2.31, 6.76, 0.35], [3.14, 4.79, 5.05], [5.86, 0.57, 8.21], [5.5, 4.67, 9.33], [7.22, 4.91, 3.71], [1.79, 7.7, 8.09], [1.66, 0.77, 5.88], [7.46, 0.38, 9.75], [5.24, 8.69, 7.11], [0.47, 6.79, 2.19], [7.94, 8.12, 6.3], [2.89, 5.91, 2.79]], "Fe": [[1.81, 5.37, 7.4], [10.19, 0.38, 3.69], [0.64, 3.61, 9.85], [3.19, 2.29, 4.11], [5.1, 0.38, 3.7], [4.18, 0.87, 6.07], [6.66, 4.73, 1.33], [2.75, 8.79, 6.2], [3.94, 6.9, 8.83], [5.89, 0.81, 1.27], [4.23, 5.44, 0.96], [3.54, 10.11, 8.16], [3.35, 0.86, 1.76], [2.45, 9.95, 3.89], [9.58, 5.56, 4.17], [8.7, 7.09, 0.25], [5.24, 9.08, 9.78], [5.46, 6.77, 2.55], [5.6, 2.49, 4.54], [9.23, 2.86, 3.36], [4.78, 8.99, 1.99], [8.36, 6.44, 8.22], [2.86, 9.25, 10.22], [6.78, 0.4, 5.88], [9.6, 4.8, 1.7], [6.0, 7.06, 5.2], [8.84, 2.38, 9.28], [1.27, 4.18, 3.5], [8.36, 4.73, 9.92], [7.93, 5.54, 6.03], [0.36, 2.33, 1.46], [6.22, 6.83, 0.06], [8.01, 6.8, 2.42], [4.11, 4.58, 7.47], [10.17, 6.62, 6.51], [1.16, 10.01, 8.07], [5.98, 2.53, 6.99], [8.63, 0.22, 7.64], [10.11, 0.43, 9.89], [7.7, 0.78, 3.66], [0.24, 9.08, 5.97], [2.22, 1.6, 9.8], [2.63, 3.3, 1.76], [9.28, 8.97, 2.0], [0.39, 6.05, 9.44], [2.05, 3.12, 6.17], [4.11, 2.4, 8.42], [4.59, 2.86, 0.62], [6.96, 8.77, 3.83], [1.64, 7.1, 4.57], [7.73, 3.08, 5.27], [6.62, 2.58, 9.82], [6.03, 6.47, 7.61], [4.77, 4.29, 3.05], [4.11, 8.17, 4.2], [5.61, 4.72, 5.61], [0.6, 8.39, 0.12], [2.54, 8.21, 2.17], [6.8, 2.7, 2.47], [8.53, 1.09, 1.44], [9.76, 4.4, 7.83], [10.02, 3.64, 5.67], [7.3, 4.15, 7.84], [2.87, 4.42, 9.64]]}}, "density": {"method": "The volume that VASP's r²SCAN gave after the learned potential's quench.", "known_error": "Against 31 measured amorphous metals it was 3% high on average, and its root-mean-square error in a change was 9%.", "g_per_cm3": 7.65}}